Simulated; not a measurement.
{"formula": "HfN", "space_group": "Fm-3m", "property": "the elastic constants, and the bulk, shear and Young's moduli", "method": {"name": "small strains, starting from the crystal as relaxed in BLYP", "program": "our DFT code", "run_in": "BLYP", "as_run": ["Our DFT code strained the relaxed crystal, in BLYP."], "in_general": "The cell is strained slightly along each independent direction, its atoms are relaxed, and the elastic constants are read from the stresses, in the ground state's own method and magnetic order. The moduli are Hill's means for a dense polycrystal at 0 K. They say how a perfect crystal gives at first, and nothing of when it yields or breaks. Our DFT code, VASP or ABINIT gives the forces and stresses, and our own scripts fit the constants to them. Outside our DFT code they also relax the atoms, and they correct VASP's stress for its cutoff."}, "notes": ["Our DFT code strained the relaxed crystal, in BLYP."], "structure": {"cell": {"a": 4.596}, "sites": [["Hf", "4a", 0, 0, 0], ["N", "4b", 0.5, 0.5, 0.5]], "relaxed_in": "BLYP", "starting_structure": "a measured one from the Crystallography Open Database"}, "values": {"bulk_modulus_in_GPa": 246, "shear_modulus_in_GPa": 138, "Young's_modulus_in_GPa": 348}, "notes_on_the_results": {"notes": ["Elastic constants in GPa (atoms relaxed under strains of about 2%): C₁₁ = 512, C₁₂ = 114, C₄₄ = 107.", "A polycrystal, by Hill's mean: bulk modulus 246 GPa, shear modulus 138 GPa, Young's modulus 348 GPa, Poisson's ratio 0.26."]}, "run_times": {"this_calculation": ["Our DFT code, BLYP relaxation in a fixed cell for the elastic constants, 2 runs (2 atoms, 25×25×25 k-mesh, 1 step): 5 s each on 16 vCPUs (Intel Xeon)."]}}